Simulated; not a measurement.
{"formula": "La6Ni3Cu", "space_group": "P2_1/m", "property": "relaxed structure and formation energy", "method": {"name": "r²SCAN", "program": "dft", "known_error": "On alloys and other crystals with few anions or none in our tests, it missed measured formation enthalpies by 0.05 eV per atom and volumes by 1.5% on average. Its competing phases and elements may have used any of our builds. Put on one zero, their energies agreed within 0.13 meV per atom in nine of ten, but about one magnetic run in fifty ended in another state."}, "notes": ["A learned potential took the relaxation's first steps, and DFT finished it. No distortion of lower symmetry was looked for, except any that an order of spins or orbitals brings, so the crystal may be unstable against one.", "The hull is built from a list of measured and predicted phases of these elements, in the same method. Most of those were relaxed by a learned potential and then loosely by DFT, which in a few left the potential's cell as it was.", "In our tests the cohesive energies of 22 transition metals missed by 0.4 eV per atom on average, and a compound carries its elements' errors in proportion.", "The states at the Fermi level are averaged over about 0.1 eV.", "A label such as La1 counts that element's sites, in the structure's order.", "The formation energy is relative to double hcp La, ferromagnetic fcc Ni and fcc Cu.", "Our list of phases has no other structure of this formula, so none was compared."], "caution": "Some of these results are doubtful; see the notes after them.", "structure": {"cell": {"a": 10.738, "b": 3.881, "c": 14.3, "beta": 110.71}, "sites": [["La", "2e", -0.0024, 0.25, 0.1164], ["La", "2e", 0.2771, 0.25, 0.821], ["La", "2e", 0.3227, 0.25, 0.5872], ["La", "2e", 0.3312, 0.25, 0.3294], ["La", "2e", 0.6514, 0.25, 0.9107], ["La", "2e", 0.9548, 0.25, 0.6068], ["Ni", "2e", 0.1735, 0.25, 0.9914], ["Ni", "2e", 0.5753, 0.25, 0.5215], ["Ni", "2e", 0.8382, 0.25, 0.3408], ["Cu", "2e", 0.5538, 0.25, 0.2367]], "relaxed_in": "r²SCAN", "before_relaxation": {"source": "a calculated one from the Alexandria database", "space_group": "P2_1/m", "cell": {"a": 10.745, "b": 3.924, "c": 14.03, "beta": 110.24}, "sites": [["La", "2e", 0.007, 0.25, 0.1181], ["La", "2e", 0.2591, 0.25, 0.8178], ["La", "2e", 0.3267, 0.25, 0.5892], ["La", "2e", 0.3346, 0.25, 0.324], ["La", "2e", 0.6389, 0.25, 0.9165], ["La", "2e", 0.9464, 0.25, 0.6024], ["Ni", "2e", 0.1723, 0.25, 0.9949], ["Ni", "2e", 0.5773, 0.25, 0.523], ["Ni", "2e", 0.8468, 0.25, 0.3484], ["Cu", "2e", 0.5616, 0.25, 0.2315]]}}, "values": {"formation_energy_eV_per_atom": -0.159, "energy_above_hull_meV_per_atom": 55, "cohesive_energy_eV_per_atom": 4.3, "band_gap_eV": 0.0, "states_at_fermi_level_per_eV_per_atom": 0.92, "unenhanced_sommerfeld_coefficient_mJ_per_K2_per_mol_of_atoms": 2.17, "density_g_per_cm3": 6.39, "volume_Å3_per_atom": 27.87, "magnetic_order": "ferromagnetic", "kind_of_order_is_decided_in_this_method": false, "net_moment_μB_per_formula_unit": 0.59, "dimensions_of_bonding": 3, "is_polar": false, "nearest_neighbours_Å": {"Ni–Ni": 2.46, "La–Ni": 2.72, "Ni–Cu": 2.89}, "neighbours": {"La1": "3 Ni (2 at 2.74 and 1 at 3.02 Å) and 8 La at 3.79 to 3.89 Å", "La2": "3 Ni (2 at 2.94 and 1 at 3.02 Å), 2 Cu at 2.97 Å and 7 La at 3.55 to 3.89 Å", "La3": "5 Ni (2 at 2.93, 2 at 3.01 and 1 at 3.17 Å), 2 Cu at 3.08 Å and 9 La at 3.55 to 4.06 Å", "La4": "3 Ni (2 at 2.79 and 1 at 3.05 Å), 1 Cu at 3.12 Å and 10 La at 3.72 to 4.00 Å", "La5": "2 Ni at 2.72 Å (91° apart), 2 Cu at 3.13 Å and 8 La at 3.76 to 4.12 Å", "La6": "4 Ni (2 at 2.84, 1 at 3.56 and 1 at 3.82 Å, the nearest two 86° apart) and 10 La at 3.72 to 4.06 Å", "Ni1": "6 La (2 at 2.72, 2 at 2.74 and 2 at 3.02 Å) [octahedron, uneven bonds, angles 84 to 99°]", "Ni2": "2 Ni at 2.46 Å (104° apart) and 6 La at 2.79 to 3.17 Å", "Ni3": "7 La (6 at 2.84 to 3.01 and 1 at 3.56 Å) and 1 Cu at 2.89 Å", "Cu": "1 Ni at 2.89 Å and 7 La at 2.97 to 3.13 Å"}, "shortest_distances_of_other_pairs_Å": {"Cu–Cu": 3.88}, "lowest_mixture_of_other_formulas": [{"formula": "La7Ni3", "space_group": "P6_3mc", "share_of_atoms": 0.625, "formation_energy_eV_per_atom": -0.2, "structure_is_from": "the Materials Project"}, {"formula": "LaNi", "space_group": "Cmcm", "share_of_atoms": 0.225, "formation_energy_eV_per_atom": -0.264, "structure_is_from": "the Materials Project"}, {"formula": "LaCu2", "space_group": "P6/mmm", "share_of_atoms": 0.15, "formation_energy_eV_per_atom": -0.195, "structure_is_from": "the Materials Project"}], "energy_above_that_mixture_meV_per_atom": 55}, "notes_on_the_results": {"notes": ["The magnetic order is undecided, since a rougher run with opposed spins, which are slight within the atomic spheres, ended near or below parallel spins and wasn't followed up. DFT often gives a metal weak moments that the real one lacks, so this one's may not be real."]}, "run_times": {"relaxation_and_ground_state": ["The learned potential PET-OMat, first guess at the structure, which DFT may not use (20 atoms): 6 s on 4 vCPUs (AMD EPYC).", "r²SCAN single point (20 atoms, 18 k-points, spin-polarised): 3.4 min on 4 vCPUs (Intel Xeon).", "r²SCAN single point, 13 runs (20 atoms): from 20 s (60 k-points, light settings) to 6.1 min (168 k-points, spin-polarised) on 16 vCPUs, summing to 21 min.", "r²SCAN relaxation (20 atoms, 72 k-points, spin-polarised, 7 steps): 6.2 min on 16 vCPUs (Intel Xeon).", "r²SCAN single point with band energies (20 atoms, 168 k-points, bands at 132 k-points, spin-polarised): 7.1 min on 16 vCPUs (Intel Xeon).", "Together these used 9.4 vCPU-hours."]}}